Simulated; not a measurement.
{"material": "amorphous P₂O₅ on Si₃Ge", "family": "amorphous insulators on silicon, germanium and other cubic channels", "design": {"channel": "Si3Ge", "host": "P", "guest": null, "share": 0.4, "nitrogen": 0}, "what": "one periodic stack of amorphous P₂O₅ and Si₃Ge(001), with two interfaces", "formula": "Ge24O106P36Si64", "method": "A stack is periodic, with two abrupt interfaces on Si₃Ge(001), and has no native oxide, interlayer, hydrogen or fixed charge. The insulator has just enough extra anions to take the electrons of the faces' cut bonds. The channel is an unstrained, ordered cell of eight atoms, and not a random alloy. The insulator was melted and quenched between the faces by the learned potential PET-MAD, with every mass set to 25 u, under restraints that keep the channel whole, its back bonds free of anions, the anions apart and the film unpolarised. Then r²SCAN relaxed it for up to about eight steps at one k-point, with the channel's inner planes held, and lined up the two sides by the potentials at their atoms. The insulator's edges are medians over 6 cells of the glass alone, which PET-MAD quenched and r²SCAN relaxed. They are from PBE0 with 1/ε∞ of exact exchange, in one snapshot of PET-MAD's zero-point and 300 K vibrations. The channel's edges are HSE06's at r²SCAN's lattice, with the valence edge raised as spin–orbit coupling raises r²SCAN's. The code is our DFT code, but for the channel's lattice and spin–orbit shift and the glass's ε∞, which are VASP's.", "check_against_measurements": {"summary": "This method failed its check, against internal photoemission from one group on 12 channels and photoemission from seven groups on silicon. Between channels, a change in the insulator's conduction edge over the channel's valence edge was 0.68 eV off (root mean square), where 0.5 was allowed and predicting no change gives 0.70. A change of insulator was 0.69 eV off for electrons, against 0.64, and 0.87 for holes, against 0.92. Without silica, both were about twice as far off as predicting no change. Against internal photoemission, the conduction edges of insulators other than silica lay 0.5 eV too low on silicon, on average, and 0.5 eV too high on germanium. Barriers for holes were 0.7 eV too high on average, and Al₂O₃'s and HfO₂'s on silicon 0.9 to 2.3 eV too high. Nine of the alloy channels weren't compared, SiGe among them. The channel's gap, which the barrier for electrons subtracts, is unchecked, as are the density, the permittivity and the bonds.", "properties": {}}, "caveats": ["The potential feels no long-range field, and it sets where the ions near the interface end up, and so the interface's dipole. Melting eight pairs again in r²SCAN moved their mean barriers by up to 0.7 eV, and the standard errors leave that out.", "A stack has a gap if r²SCAN gives it over 0.3 eV at its one k-point. The others are averaged in, and the mean is unsound if they are the majority.", "By our own rule, a cell is partly crystallised if its cations' strongest Bragg peak is over half a perfect crystal's. Glassy ones have 0.15 to 0.4 of it, and some lie between.", "The hybrid's gaps of these glasses can miss those of real films by about 2 eV either way. Silica's is 9.9 eV against a measured 8.9 (Afanas'ev and Stesmans, 2000)."], "this_stack": {"electron_barrier_ev": 2.628, "hole_barrier_ev": 5.365, "r2scan_gap_at_one_k_point_ev": 0.305}, "mean_of_all_stacks": {"electron_barrier_ev": null, "hole_barrier_ev": null, "percent_with_a_gap": 40.0}, "partly_crystallised": false, "strongest_bragg_peak_of_the_cations": 0.304, "mean_atom_of_the_channel_faces": {"bonds_to_insulator_anions": 2.188, "bonds_to_insulator_cations": 0.0, "bonds_along_the_face": 0.0, "share_with_under_four_bonds": 0.0}, "largest_force_left_ev_angstrom": 0.154, "quench_ps": 15.0, "structure_from_learned_potential": {"lattice_angstrom": [[10.99, 0.0, 0.0], [0.0, 10.99, 0.0], [0.0, 0.0, 37.649]], "sites_fractional": [["Si", 0.0123, 0.0654, 0.3811], ["Si", 0.2349, 0.2333, 0.3672], ["Si", 0.9719, 0.4848, 0.3602], ["Si", 0.276, 0.7782, 0.3683], ["Si", 0.4764, 0.9894, 0.3633], ["Si", 0.7804, 0.2731, 0.3623], ["Si", 0.5323, 0.5165, 0.3673], ["Si", 0.7312, 0.7245, 0.3633], ["Ge", 0.1249, 0.3726, 0.3297], ["Si", 0.3698, 0.1283, 0.3272], ["Ge", 0.1225, 0.8743, 0.3308], ["Si", 0.3775, 0.6241, 0.3345], ["Ge", 0.6247, 0.3708, 0.3287], ["Si", 0.8921, 0.1251, 0.3298], ["Ge", 0.6218, 0.8739, 0.3301], ["Si", 0.8708, 0.6266, 0.3254], ["Si", 0.0037, 0.25, 0.2913], ["Ge", 0.2477, 0.9977, 0.2916], ["Si", 0.0012, 0.7514, 0.2922], ["Ge", 0.2537, 0.5026, 0.2942], ["Si", 0.4982, 0.2486, 0.2921], ["Ge", 0.7547, 0.001, 0.294], ["Si", 0.4966, 0.7468, 0.2931], ["Ge", 0.7475, 0.4978, 0.2904], ["Si", 0.1236, 0.1264, 0.2554], ["Si", 0.3764, 0.3736, 0.2554], ["Si", 0.1236, 0.6264, 0.2554], ["Si", 0.3764, 0.8736, 0.2554], ["Si", 0.6236, 0.1264, 0.2554], ["Si", 0.8764, 0.3736, 0.2554], ["Si", 0.6236, 0.6264, 0.2554], ["Si", 0.8764, 0.8736, 0.2554], ["Si", 0.9986, 0.0014, 0.2197], ["Si", 0.2514, 0.2486, 0.2197], ["Si", 0.9986, 0.5014, 0.2197], ["Si", 0.2514, 0.7486, 0.2197], ["Si", 0.4986, 0.0014, 0.2197], ["Si", 0.7514, 0.2486, 0.2197], ["Si", 0.4986, 0.5014, 0.2197], ["Si", 0.7514, 0.7486, 0.2197], ["Ge", 0.1236, 0.3736, 0.1833], ["Si", 0.3764, 0.1264, 0.1833], ["Ge", 0.1236, 0.8736, 0.1833], ["Si", 0.3764, 0.6264, 0.1833], ["Ge", 0.6236, 0.3736, 0.1833], ["Si", 0.8764, 0.1264, 0.1833], ["Ge", 0.6236, 0.8736, 0.1833], ["Si", 0.8764, 0.6264, 0.1833], ["Si", 0.9986, 0.2486, 0.146], ["Ge", 0.2514, 0.0014, 0.146], ["Si", 0.9986, 0.7486, 0.146], ["Ge", 0.2514, 0.5014, 0.146], ["Si", 0.4986, 0.2486, 0.146], ["Ge", 0.7514, 0.0014, 0.146], ["Si", 0.4986, 0.7486, 0.146], ["Ge", 0.7514, 0.5014, 0.146], ["Si", 0.1236, 0.1264, 0.1095], ["Si", 0.3764, 0.3736, 0.1095], ["Si", 0.1236, 0.6264, 0.1095], ["Si", 0.3764, 0.8736, 0.1095], ["Si", 0.6236, 0.1264, 0.1095], ["Si", 0.8764, 0.3736, 0.1095], ["Si", 0.6236, 0.6264, 0.1095], ["Si", 0.8764, 0.8736, 0.1095], ["Si", 0.0044, 0.996, 0.0746], ["Si", 0.2479, 0.2532, 0.0739], ["Si", 0.0042, 0.5021, 0.0716], ["Si", 0.2526, 0.7498, 0.0733], ["Si", 0.4969, 0.0045, 0.0734], ["Si", 0.7549, 0.2431, 0.0739], ["Si", 0.5061, 0.4963, 0.0738], ["Si", 0.7515, 0.7458, 0.0727], ["Ge", 0.1168, 0.3629, 0.0338], ["Si", 0.3712, 0.1306, 0.0381], ["Ge", 0.1034, 0.8513, 0.0371], ["Si", 0.3843, 0.6242, 0.0388], ["Ge", 0.6257, 0.3607, 0.0371], ["Si", 0.8912, 0.1284, 0.0385], ["Ge", 0.6198, 0.8742, 0.0378], ["Si", 0.8796, 0.6255, 0.0343], ["Si", 0.001, 0.2297, 0.9925], ["Ge", 0.2153, 0.016, 0.0072], ["Si", 0.9198, 0.743, 0.9825], ["Ge", 0.2718, 0.4836, 0.002], ["Si", 0.4735, 0.2701, 0.0005], ["Ge", 0.7748, 0.9863, 0.0051], ["Si", 0.5148, 0.734, 0.001], ["Ge", 0.7883, 0.4517, 0.0022], ["P", 0.9917, 0.3616, 0.8531], ["O", 0.0342, 0.5612, 0.3929], ["O", 0.4918, 0.8645, 0.6944], ["O", 0.4347, 0.7827, 0.9668], ["O", 0.3783, 0.8839, 0.3722], ["O", 0.2961, 0.9382, 0.8133], ["O", 0.6535, 0.2592, 0.6165], ["O", 0.7837, 0.9975, 0.417], ["O", 0.5218, 0.9892, 0.5286], ["O", 0.5307, 0.0436, 0.4009], ["O", 0.7471, 0.1594, 0.8455], ["P", 0.0355, 0.5673, 0.7251], ["P", 0.4017, 0.7657, 0.7147], ["O", 0.4179, 0.1403, 0.8155], ["O", 0.4393, 0.6493, 0.6014], ["O", 0.3453, 0.2804, 0.3928], ["O", 0.614, 0.6912, 0.5602], ["O", 0.9, 0.3453, 0.9902], ["P", 0.7389, 0.3517, 0.6848], ["O", 0.2582, 0.5243, 0.3838], ["P", 0.4509, 0.0341, 0.8939], ["O", 0.9056, 0.1056, 0.8919], ["O", 0.4915, 0.1721, 0.8776], ["O", 0.7336, 0.221, 0.7025], ["O", 0.8745, 0.3369, 0.8781], ["O", 0.125, 0.3661, 0.4141], ["O", 0.6132, 0.7521, 0.8007], ["P", 0.6365, 0.1408, 0.9428], ["O", 0.9496, 0.1495, 0.4127], ["O", 0.5077, 0.2355, 0.4346], ["P", 0.5949, 0.5739, 0.5339], ["O", 0.7992, 0.1672, 0.4649], ["O", 0.4375, 0.2575, 0.6454], ["O", 0.0603, 0.476, 0.6986], ["O", 0.4093, 0.8944, 0.9104], ["O", 0.8858, 0.8842, 0.9879], ["O", 0.7461, 0.5919, 0.6553], ["O", 0.6977, 0.2305, 0.9209], ["O", 0.9006, 0.8401, 0.4557], ["O", 0.3931, 0.3848, 0.9876], ["O", 0.8266, 0.693, 0.9516], ["P", 0.226, 0.7081, 0.4487], ["O", 0.1168, 0.1675, 0.8962], ["O", 0.506, 0.84, 0.4783], ["O", 0.9369, 0.3135, 0.7656], ["P", 0.7531, 0.7195, 0.6445], ["P", 0.7931, 0.2343, 0.6222], ["O", 0.4768, 0.3556, 0.834], ["P", 0.1494, 0.7824, 0.6963], ["O", 0.8802, 0.0394, 0.7057], ["O", 0.3451, 0.0649, 0.441], ["O", 0.1704, 0.5756, 0.4446], ["P", 0.1476, 0.658, 0.9411], ["O", 0.317, 0.0782, 0.9028], ["P", 0.4179, 0.344, 0.4236], ["O", 0.0899, 0.6168, 0.9088], ["O", 0.679, 0.986, 0.5792], ["P", 0.6289, 0.8829, 0.7026], ["O", 0.805, 0.7859, 0.3966], ["O", 0.7033, 0.5016, 0.5306], ["P", 0.7019, 0.6221, 0.9481], ["O", 0.9756, 0.2255, 0.8376], ["P", 0.4276, 0.2423, 0.8464], ["O", 0.5445, 0.6279, 0.4981], ["O", 0.4094, 0.6445, 0.7002], ["O", 0.1263, 0.1377, 0.9915], ["O", 0.9147, 0.8672, 0.7554], ["P", 0.5401, 0.7459, 0.5921], ["O", 0.6215, 0.7557, 0.625], ["O", 0.6533, 0.0187, 0.6905], ["O", 0.5308, 0.4471, 0.613], ["O", 0.3033, 0.4589, 0.5941], ["O", 0.8266, 0.3369, 0.6529], ["P", 0.2514, 0.2108, 0.8995], ["O", 0.2979, 0.9636, 0.9657], ["P", 0.9363, 0.4338, 0.7811], ["P", 0.0139, 0.1033, 0.9206], ["O", 0.6364, 0.6192, 0.3777], ["O", 0.6109, 0.3821, 0.6714], ["O", 0.6355, 0.6468, 0.9157], ["P", 0.6014, 0.9461, 0.4953], ["O", 0.2373, 0.7544, 0.4095], ["O", 0.4739, 0.9689, 0.8565], ["P", 0.4732, 0.0935, 0.4368], ["O", 0.2818, 0.293, 0.9281], ["O", 0.046, 0.9802, 0.9308], ["O", 0.2298, 0.5691, 0.9621], ["O", 0.9854, 0.9251, 0.3962], ["P", 0.4221, 0.5101, 0.5898], ["O", 0.4682, 0.0989, 0.585], ["P", 0.3431, 0.856, 0.9445], ["O", 0.165, 0.7884, 0.4731], ["O", 0.8675, 0.388, 0.373], ["O", 0.5654, 0.0513, 0.4659], ["O", 0.5335, 0.1914, 0.9676], ["O", 0.7818, 0.4341, 0.7137], ["O", 0.0621, 0.891, 0.7038], ["O", 0.3691, 0.7402, 0.5268], ["O", 0.2768, 0.8343, 0.7128], ["O", 0.9452, 0.4506, 0.8222], ["P", 0.7787, 0.5636, 0.7361], ["O", 0.7353, 0.4885, 0.9577], ["P", 0.8573, 0.198, 0.8631], ["O", 0.1055, 0.4018, 0.868], ["O", 0.48, 0.5071, 0.5513], ["O", 0.2881, 0.2457, 0.8601], ["O", 0.6294, 0.6605, 0.9841], ["P", 0.4355, 0.7282, 0.4937], ["O", 0.851, 0.7905, 0.6294], ["O", 0.4412, 0.7858, 0.7547], ["O", 0.664, 0.6261, 0.7333], ["O", 0.7183, 0.0548, 0.9644], ["O", 0.241, 0.7702, 0.9321], ["O", 0.8981, 0.6249, 0.722], ["P", 0.4118, 0.9977, 0.8188], ["O", 0.4801, 0.8648, 0.584], ["O", 0.1558, 0.7366, 0.6606], ["O", 0.813, 0.5112, 0.7736], ["P", 0.1554, 0.4964, 0.409], ["O", 0.3672, 0.6796, 0.4595], ["O", 0.5582, 0.0371, 0.9213], ["O", 0.0719, 0.0531, 0.7516], ["P", 0.873, 0.8816, 0.4203], ["P", 0.5497, 0.0059, 0.5712], ["O", 0.1498, 0.1174, 0.3796], ["O", 0.6438, 0.8832, 0.7435], ["O", 0.9747, 0.1985, 0.9482], ["P", 0.001, 0.9509, 0.7393], ["P", 0.8171, 0.1369, 0.4281], ["O", 0.0367, 0.5267, 0.766], ["O", 0.7962, 0.1132, 0.6467], ["O", 0.8743, 0.2332, 0.5923], ["O", 0.3535, 0.3976, 0.4533], ["P", 0.7768, 0.0925, 0.6873], ["O", 0.5043, 0.4359, 0.4034], ["O", 0.0601, 0.7207, 0.9689], ["O", 0.5154, 0.9622, 0.7908], ["P", 0.5419, 0.328, 0.6356], ["P", 0.5573, 0.8339, 0.7759], ["O", 0.7374, 0.2095, 0.4001], ["O", 0.7148, 0.8008, 0.6839], ["O", 0.1159, 0.6854, 0.7272]]}, "structure_after_r2scan": {"lattice_angstrom": [[10.99, 0.0, 0.0], [0.0, 10.99, 0.0], [0.0, 0.0, 37.649]], "sites_fractional": [["Si", 0.0032, 0.079, 0.3818], ["Si", 0.2314, 0.2366, 0.3663], ["Si", 0.9667, 0.4867, 0.3602], ["Si", 0.2739, 0.7767, 0.37], ["Si", 0.4706, 0.9877, 0.3641], ["Si", 0.7757, 0.2774, 0.3619], ["Si", 0.5297, 0.5232, 0.3671], ["Si", 0.7283, 0.729, 0.363], ["Ge", 0.1216, 0.3762, 0.33], ["Si", 0.3668, 0.1286, 0.3285], ["Ge", 0.1295, 0.8633, 0.3288], ["Si", 0.376, 0.6285, 0.3333], ["Ge", 0.6191, 0.3735, 0.3287], ["Si", 0.8884, 0.1297, 0.3293], ["Ge", 0.6195, 0.8786, 0.3307], ["Si", 0.8665, 0.6284, 0.3259], ["Si", 0.0039, 0.2518, 0.2913], ["Ge", 0.2473, 0.9992, 0.292], ["Si", 0.997, 0.7489, 0.2918], ["Ge", 0.2531, 0.5034, 0.2937], ["Si", 0.4955, 0.2467, 0.292], ["Ge", 0.7539, 0.0019, 0.2938], ["Si", 0.4969, 0.7493, 0.2931], ["Ge", 0.7464, 0.4978, 0.2903], ["Si", 0.1236, 0.1264, 0.2554], ["Si", 0.3764, 0.3736, 0.2554], ["Si", 0.1236, 0.6264, 0.2554], ["Si", 0.3764, 0.8736, 0.2554], ["Si", 0.6236, 0.1264, 0.2554], ["Si", 0.8764, 0.3736, 0.2554], ["Si", 0.6236, 0.6264, 0.2554], ["Si", 0.8764, 0.8736, 0.2554], ["Si", 0.9986, 0.0014, 0.2197], ["Si", 0.2514, 0.2486, 0.2197], ["Si", 0.9986, 0.5014, 0.2197], ["Si", 0.2514, 0.7486, 0.2197], ["Si", 0.4986, 0.0014, 0.2197], ["Si", 0.7514, 0.2486, 0.2197], ["Si", 0.4986, 0.5014, 0.2197], ["Si", 0.7514, 0.7486, 0.2197], ["Ge", 0.1236, 0.3736, 0.1833], ["Si", 0.3764, 0.1264, 0.1833], ["Ge", 0.1236, 0.8736, 0.1833], ["Si", 0.3764, 0.6264, 0.1833], ["Ge", 0.6236, 0.3736, 0.1833], ["Si", 0.8764, 0.1264, 0.1833], ["Ge", 0.6236, 0.8736, 0.1833], ["Si", 0.8764, 0.6264, 0.1833], ["Si", 0.9986, 0.2486, 0.146], ["Ge", 0.2514, 0.0014, 0.146], ["Si", 0.9986, 0.7486, 0.146], ["Ge", 0.2514, 0.5014, 0.146], ["Si", 0.4986, 0.2486, 0.146], ["Ge", 0.7514, 0.0014, 0.146], ["Si", 0.4986, 0.7486, 0.146], ["Ge", 0.7514, 0.5014, 0.146], ["Si", 0.1236, 0.1264, 0.1095], ["Si", 0.3764, 0.3736, 0.1095], ["Si", 0.1236, 0.6264, 0.1095], ["Si", 0.3764, 0.8736, 0.1095], ["Si", 0.6236, 0.1264, 0.1095], ["Si", 0.8764, 0.3736, 0.1095], ["Si", 0.6236, 0.6264, 0.1095], ["Si", 0.8764, 0.8736, 0.1095], ["Si", 0.0031, 0.9957, 0.0742], ["Si", 0.2475, 0.253, 0.0746], ["Si", 0.0021, 0.5037, 0.0719], ["Si", 0.2475, 0.7554, 0.0739], ["Si", 0.4955, 0.0041, 0.0734], ["Si", 0.7519, 0.2448, 0.0741], ["Si", 0.5053, 0.497, 0.0741], ["Si", 0.7492, 0.7463, 0.0726], ["Ge", 0.1104, 0.3592, 0.0357], ["Si", 0.3677, 0.1289, 0.0381], ["Ge", 0.0971, 0.8489, 0.0352], ["Si", 0.3755, 0.6244, 0.0413], ["Ge", 0.6222, 0.3608, 0.0366], ["Si", 0.8826, 0.1254, 0.0387], ["Ge", 0.6132, 0.8703, 0.037], ["Si", 0.8757, 0.6262, 0.0342], ["Si", 0.9913, 0.2271, 0.9938], ["Ge", 0.2059, 0.0213, 0.0086], ["Si", 0.9021, 0.7443, 0.9822], ["Ge", 0.2641, 0.4814, 0.0068], ["Si", 0.4664, 0.2712, 0.0016], ["Ge", 0.765, 0.9857, 0.0054], ["Si", 0.5007, 0.7294, 0.0026], ["Ge", 0.7865, 0.4521, 0.0026], ["P", 0.953, 0.3542, 0.845], ["O", 0.0256, 0.5624, 0.3936], ["O", 0.4566, 0.8565, 0.6942], ["O", 0.4238, 0.7853, 0.9682], ["O", 0.3759, 0.8815, 0.3762], ["O", 0.2813, 0.9113, 0.813], ["O", 0.5683, 0.2543, 0.614], ["O", 0.7762, 0.0028, 0.4164], ["O", 0.4696, 0.0132, 0.5262], ["O", 0.524, 0.0478, 0.4014], ["O", 0.7212, 0.1404, 0.8459], ["P", 0.9944, 0.5833, 0.7227], ["P", 0.3659, 0.7621, 0.7163], ["O", 0.3843, 0.1215, 0.816], ["O", 0.4117, 0.6658, 0.5992], ["O", 0.3403, 0.2933, 0.3913], ["O", 0.5854, 0.7174, 0.5585], ["O", 0.9029, 0.3515, 0.9889], ["P", 0.6864, 0.3529, 0.676], ["O", 0.2512, 0.5333, 0.3859], ["P", 0.4275, 0.0277, 0.895], ["O", 0.8911, 0.1046, 0.8909], ["O", 0.4702, 0.1634, 0.8763], ["O", 0.6914, 0.2247, 0.6956], ["O", 0.847, 0.331, 0.8738], ["O", 0.1199, 0.3688, 0.4151], ["O", 0.6005, 0.7353, 0.7957], ["P", 0.6203, 0.1398, 0.9424], ["O", 0.9406, 0.1569, 0.4146], ["O", 0.5001, 0.2443, 0.4334], ["P", 0.5799, 0.5959, 0.5329], ["O", 0.7811, 0.1734, 0.4645], ["O", 0.3594, 0.2815, 0.6452], ["O", 0.0381, 0.499, 0.6964], ["O", 0.3867, 0.891, 0.911], ["O", 0.8786, 0.889, 0.9866], ["O", 0.6835, 0.6031, 0.6464], ["O", 0.684, 0.2175, 0.9173], ["O", 0.9004, 0.851, 0.4547], ["O", 0.3816, 0.3836, 0.9893], ["O", 0.794, 0.7038, 0.9541], ["P", 0.2087, 0.7118, 0.4488], ["O", 0.0966, 0.1831, 0.8965], ["O", 0.4756, 0.8568, 0.4783], ["O", 0.9019, 0.3192, 0.7543], ["P", 0.7087, 0.7315, 0.639], ["P", 0.7084, 0.2252, 0.612], ["O", 0.4611, 0.3354, 0.8288], ["P", 0.1161, 0.8015, 0.6984], ["O", 0.8456, 0.0486, 0.6935], ["O", 0.332, 0.0792, 0.4387], ["O", 0.1562, 0.5793, 0.4457], ["P", 0.1365, 0.6486, 0.9425], ["O", 0.2922, 0.0749, 0.9011], ["P", 0.411, 0.3547, 0.4227], ["O", 0.1033, 0.5942, 0.9089], ["O", 0.6061, 0.0369, 0.581], ["P", 0.5937, 0.8813, 0.7011], ["O", 0.8018, 0.7908, 0.3966], ["O", 0.6922, 0.5293, 0.5329], ["P", 0.6817, 0.616, 0.9495], ["O", 0.9415, 0.215, 0.8331], ["P", 0.4059, 0.2304, 0.8449], ["O", 0.5331, 0.6454, 0.4964], ["O", 0.3612, 0.6414, 0.7016], ["O", 0.1198, 0.1419, 0.9896], ["O", 0.8585, 0.8767, 0.7429], ["P", 0.5027, 0.7692, 0.5886], ["O", 0.5846, 0.793, 0.6211], ["O", 0.6127, 0.0197, 0.69], ["O", 0.4741, 0.4571, 0.6115], ["O", 0.2621, 0.4924, 0.5831], ["O", 0.7563, 0.3332, 0.6412], ["P", 0.2351, 0.2117, 0.8996], ["O", 0.2865, 0.9663, 0.9664], ["P", 0.8887, 0.4321, 0.7735], ["P", 0.999, 0.1041, 0.92], ["O", 0.6332, 0.6249, 0.3781], ["O", 0.5525, 0.3823, 0.6688], ["O", 0.614, 0.6352, 0.9169], ["P", 0.5678, 0.9629, 0.4973], ["O", 0.2169, 0.7609, 0.4099], ["O", 0.4536, 0.9588, 0.8577], ["P", 0.4611, 0.1045, 0.4354], ["O", 0.2749, 0.291, 0.9279], ["O", 0.0412, 0.9815, 0.9269], ["O", 0.2097, 0.5728, 0.9693], ["O", 0.9788, 0.9357, 0.3944], ["P", 0.3863, 0.5314, 0.5841], ["O", 0.3801, 0.1103, 0.5808], ["P", 0.3271, 0.8544, 0.9467], ["O", 0.1535, 0.7915, 0.4745], ["O", 0.8647, 0.3887, 0.3737], ["O", 0.5484, 0.0623, 0.4663], ["O", 0.524, 0.2057, 0.9657], ["O", 0.7454, 0.4398, 0.7013], ["O", 0.0438, 0.9212, 0.7048], ["O", 0.3522, 0.7402, 0.5262], ["O", 0.2444, 0.8376, 0.7174], ["O", 0.8829, 0.4341, 0.8145], ["P", 0.7345, 0.5607, 0.7273], ["O", 0.7315, 0.4871, 0.9578], ["P", 0.8305, 0.1874, 0.8622], ["O", 0.0686, 0.4085, 0.8534], ["O", 0.4656, 0.5244, 0.5495], ["O", 0.2702, 0.2486, 0.8598], ["O", 0.6032, 0.6408, 0.9851], ["P", 0.4158, 0.7377, 0.4924], ["O", 0.8166, 0.7927, 0.6262], ["O", 0.4149, 0.7796, 0.7553], ["O", 0.6195, 0.6224, 0.7242], ["O", 0.6973, 0.0545, 0.9653], ["O", 0.2258, 0.7667, 0.9359], ["O", 0.8538, 0.628, 0.716], ["P", 0.3905, 0.9798, 0.8204], ["O", 0.433, 0.8825, 0.5806], ["O", 0.1265, 0.7568, 0.6626], ["O", 0.7622, 0.5025, 0.7642], ["P", 0.1466, 0.4994, 0.4097], ["O", 0.3528, 0.6847, 0.4584], ["O", 0.5311, 0.037, 0.9231], ["O", 0.9902, 0.0789, 0.7509], ["P", 0.8691, 0.8894, 0.4192], ["P", 0.4784, 0.0326, 0.5685], ["O", 0.1427, 0.1248, 0.3804], ["O", 0.6121, 0.8802, 0.7415], ["O", 0.9529, 0.1883, 0.9493], ["P", 0.9441, 0.9721, 0.7332], ["P", 0.8058, 0.1424, 0.428], ["O", 0.9848, 0.5378, 0.763], ["O", 0.7269, 0.1106, 0.6389], ["O", 0.7792, 0.2314, 0.5803], ["O", 0.3481, 0.4059, 0.453], ["P", 0.7308, 0.0958, 0.6798], ["O", 0.4999, 0.4469, 0.4038], ["O", 0.0312, 0.7137, 0.9629], ["O", 0.5, 0.9474, 0.7931], ["P", 0.47, 0.338, 0.6338], ["P", 0.5358, 0.8237, 0.775], ["O", 0.7288, 0.2137, 0.3993], ["O", 0.6811, 0.8068, 0.6804], ["O", 0.0619, 0.7088, 0.7278]]}, "definitions": "The barrier for holes is the channel's valence edge less the insulator's, and that for electrons is the insulator's conduction edge less the channel's. By our own rule, the glass's valence edge passes over one filled level for every 20 anions, which in oxides usually puts it 0.2 to 0.7 eV under the highest, and with nitrogen can put it further. Its conduction edge passes over up to as many empty levels that are spread over fewer than ten atoms.", "notes_on_the_results": {"why_null": "Most of this design's stacks have no gap, so charge can cross their interfaces and pin the line-up. The mean barriers are left null, as are those of each stack with no gap."}, "run_times": ["r²SCAN and HSE06 on the channel's crystal in our DFT code (8 atoms): 120 s on 16 vCPUs (Intel Xeon).", "melt, quench and vibrations of the glass with PET-MAD, 6 runs (112 atoms): 2,227 to 4,585 s each on 4 vCPUs (AMD EPYC).", "r²SCAN relaxation of the glass in our DFT code, 6 runs (112 atoms): 419 to 1,302 s each on 16 vCPUs (AMD EPYC, Intel Xeon).", "levels of the glass in our DFT code, once with HSE06 and twice with dielectric-dependent PBE0, 6 runs (112 atoms): 231 to 445 s each on 16 vCPUs (AMD EPYC, Intel Xeon).", "melt and quench of the insulator on the channel with PET-MAD, 10 runs (230 atoms): 1,054 to 1,429 s each on 16 vCPUs (AMD EPYC, Intel Xeon).", "r²SCAN relaxation of the stack in our DFT code, 10 runs (230 atoms): 230 to 371 s each on 16 vCPUs (AMD EPYC, Intel Xeon)."]}